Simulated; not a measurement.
{"series": "Core levels after a step on bare Ru(0001): first a precursor of Mo dissociates at its bond to Cl; and in this step the fragment gives Cl to the face", "what_changes": "the rest of the precursor", "about": "These values are gathered from the members' own records, and the series may have further members that aren't given here. A pair of members is compared in the methods that have both. The methods disagree on it if two put it in opposite orders, each by more than any stated margin, and it's otherwise too close to tell if one is within that margin. Signs are counted likewise. A percentage is null where the mean size is within the margin. Agreement between methods doesn't show that they're right.", "quantities": [{"quantity": "Mo 3d5/2 binding energy from the Fermi level, in eV", "methods_and_checks": ["Plane-wave PAW DFT in VASP 6.6.1, as the difference of total energies with and without a core hole, corrected on a surface for the hole's periodic images. Each functional takes the same structure, which r²SCAN+rVV10 in our DFT code relaxed, mostly from a learned potential's proposal. Each element's binding energies are tied to one measured line, so the functionals' agreement on their size shows little, and it's their changes between members that test them. The runs have a frozen core, and on our test molecules r²SCAN's 2p shifts of Al, Si, P and S were on average 6 to 7% larger than all-electron PySCF's, by up to 0.6 eV, and some metals' were off by as large a share or more. A small shift whose initial- and final-state parts nearly cancel can be off by a larger one. A member with unlike atoms of an element gives the sort that its note names. Unless the quantity names an element, that atom can be of another element from one member to the next, as the one that binds comes first. Outside metals each face has its own zero, its vacuum level, so a change of binding energy between faces includes that of their potentials, and spectra wouldn't show it as it stands. Members can differ in their site and coverage, and their own records have the known errors."], "members": [{"member": "MoCl₅", "note": "3d5/2 of Mo in Cl3Mo, bonded to 3 Cl, and to 4 Ru of the surface; its own record has a doubt; its sort is unchecked against measurements", "r²SCAN": 228.14, "RPBE": 228.07, "PBEsol": 228.08}, {"member": "MoO₂Cl₂", "note": "3d5/2 of Mo in MoO2, bonded to 2 O, and to 2 Ru of the surface; its sort is unchecked against measurements", "r²SCAN": 228.71, "RPBE": 228.6, "PBEsol": 228.57}], "agreement": {"margin": 0.1, "all methods": {"on_each_member's_sign": {"agree": 2, "disagree": 0}, "on_each_pair's_order": {"agree": 1, "disagree": 0}}, "RPBE against r²SCAN": {"on_each_member's_sign": {"agree": 2, "disagree": 0}, "on_each_pair's_order": {"agree": 1, "disagree": 0}, "mean_difference": -0.09, "mean_absolute_difference_as_percent_of_the_mean_size": 0.0, "mean_absolute_difference_in_changes_between_members_as_percent_of_their_mean_size": 7.0}, "PBEsol against r²SCAN": {"on_each_member's_sign": {"agree": 2, "disagree": 0}, "on_each_pair's_order": {"agree": 1, "disagree": 0}, "mean_difference": -0.1, "mean_absolute_difference_as_percent_of_the_mean_size": 0.0, "mean_absolute_difference_in_changes_between_members_as_percent_of_their_mean_size": 14.0}}}, {"quantity": "Cl 2p3/2 binding energy from the Fermi level, in eV", "methods_and_checks": ["Plane-wave PAW DFT in VASP 6.6.1, as the difference of total energies with and without a core hole, corrected on a surface for the hole's periodic images. Each functional takes the same structure, which r²SCAN+rVV10 in our DFT code relaxed, mostly from a learned potential's proposal. Each element's binding energies are tied to one measured line, so the functionals' agreement on their size shows little, and it's their changes between members that test them. The runs have a frozen core, and on our test molecules r²SCAN's 2p shifts of Al, Si, P and S were on average 6 to 7% larger than all-electron PySCF's, by up to 0.6 eV, and some metals' were off by as large a share or more. A small shift whose initial- and final-state parts nearly cancel can be off by a larger one. A member with unlike atoms of an element gives the sort that its note names. Unless the quantity names an element, that atom can be of another element from one member to the next, as the one that binds comes first. Outside metals each face has its own zero, its vacuum level, so a change of binding energy between faces includes that of their potentials, and spectra wouldn't show it as it stands. Members can differ in their site and coverage, and their own records have the known errors."], "members": [{"member": "MoCl₅", "note": "2p3/2 of Cl, bonded to 3 Ru of the surface; its own record has a doubt; its sort is unchecked against measurements", "r²SCAN": 198.79, "RPBE": 198.87, "PBEsol": 198.93}, {"member": "MoO₂Cl₂", "note": "2p3/2 of Cl, bonded to 3 Ru of the surface; its sort is unchecked against measurements", "r²SCAN": 198.77, "RPBE": 198.85, "PBEsol": 198.91}], "agreement": {"margin": 0.1, "all methods": {"on_each_member's_sign": {"agree": 2, "disagree": 0}, "on_each_pair's_order": {"agree": 0, "disagree": 0, "too_close_to_tell": 1}}, "RPBE against r²SCAN": {"on_each_member's_sign": {"agree": 2, "disagree": 0}, "on_each_pair's_order": {"agree": 0, "disagree": 0, "too_close_to_tell": 1}, "mean_difference": 0.08, "mean_absolute_difference_as_percent_of_the_mean_size": 0.0, "mean_absolute_difference_in_changes_between_members_as_percent_of_their_mean_size": null}, "PBEsol against r²SCAN": {"on_each_member's_sign": {"agree": 2, "disagree": 0}, "on_each_pair's_order": {"agree": 0, "disagree": 0, "too_close_to_tell": 1}, "mean_difference": 0.14, "mean_absolute_difference_as_percent_of_the_mean_size": 0.1, "mean_absolute_difference_in_changes_between_members_as_percent_of_their_mean_size": null}}}, {"quantity": "shift from the substrate's own line, of a surface atom that the species has changed, in eV", "methods_and_checks": ["Plane-wave PAW DFT in VASP 6.6.1, as the difference of total energies with and without a core hole, corrected on a surface for the hole's periodic images. Each functional takes the same structure, which r²SCAN+rVV10 in our DFT code relaxed, mostly from a learned potential's proposal. Each element's binding energies are tied to one measured line, so the functionals' agreement on their size shows little, and it's their changes between members that test them. The runs have a frozen core, and on our test molecules r²SCAN's 2p shifts of Al, Si, P and S were on average 6 to 7% larger than all-electron PySCF's, by up to 0.6 eV, and some metals' were off by as large a share or more. A small shift whose initial- and final-state parts nearly cancel can be off by a larger one. A member with unlike atoms of an element gives the sort that its note names. Unless the quantity names an element, that atom can be of another element from one member to the next, as the one that binds comes first. Outside metals each face has its own zero, its vacuum level, so a change of binding energy between faces includes that of their potentials, and spectra wouldn't show it as it stands. Members can differ in their site and coverage, and their own records have the known errors."], "members": [{"member": "MoCl₅", "note": "3d5/2 of surface Ru bonded to 9 Ru, and to Mo of the species; its own record has a doubt; its sort is unchecked against measurements", "r²SCAN": -0.18, "RPBE": -0.18, "PBEsol": -0.18}, {"member": "MoO₂Cl₂", "note": "3d5/2 of surface Ru bonded to 9 Ru, and to O of the species; its sort is unchecked against measurements", "r²SCAN": 0.01, "RPBE": 0.01, "PBEsol": 0.02}], "agreement": {"margin": 0.1, "all methods": {"on_each_member's_sign": {"agree": 1, "disagree": 0, "too_close_to_tell": 1}, "on_each_pair's_order": {"agree": 1, "disagree": 0}}, "RPBE against r²SCAN": {"on_each_member's_sign": {"agree": 1, "disagree": 0, "too_close_to_tell": 1}, "on_each_pair's_order": {"agree": 1, "disagree": 0}, "mean_difference": 0.0, "mean_absolute_difference_as_percent_of_the_mean_size": null, "mean_absolute_difference_in_changes_between_members_as_percent_of_their_mean_size": 0.0}, "PBEsol against r²SCAN": {"on_each_member's_sign": {"agree": 1, "disagree": 0, "too_close_to_tell": 1}, "on_each_pair's_order": {"agree": 1, "disagree": 0}, "mean_difference": 0.005, "mean_absolute_difference_as_percent_of_the_mean_size": null, "mean_absolute_difference_in_changes_between_members_as_percent_of_their_mean_size": 5.3}}}]}